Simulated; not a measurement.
{"formula": "NaCuCo2F8", "space_group": "Cmmm", "property": "Bader charges", "method": {"name": "r²SCAN+U (U = 2.3 eV on Co), with Bader's analysis of the density", "program": "our DFT code", "known_error": "In our tests on over 100 crystals, our DFT code's and VASP's mean charges of an element differed by 0.01 e in the median, and by about 0.3 e at most, in perchlorates, where our DFT code's match a calculation with all the electrons."}, "notes": ["A Bader charge is not an oxidation state: in a salt it's usually smaller, and in an alloy it also counts how the atoms share the space.", "Our own script averages the atoms' charges, and gives any maximum of the density on a bond between two like atoms of a non-metal or metalloid to those atoms.", "Electrons between the atoms, as in an electride, count as an atom's unless the density has a maximum there.", "The remaining notes are on the crystal's structure and ground state.", "r²SCAN+U can choose the wrong magnetic order, or give one to a crystal that really has none."], "caution": "The crystal's structure or ground state is in some doubt; see the notes after the results.", "structure": {"cell": {"a": 6.577, "b": 6.754, "c": 6.312}, "sites": [["Na", "2a", 0, 0, 0], ["Cu", "2d", 0, 0, 0.5], ["Co", "4l", 0, 0.5, 0.2519], ["F", "4i", 0, 0.3205, 0], ["F", "4j", 0, 0.3011, 0.5], ["F", "8o", 0.2008, 0, 0.2819]], "relaxed_in": "r²SCAN+U (U = 2.3 eV on Co)", "starting_structure": "a calculated one from the Alexandria database"}, "values": {"mean_charges_e": {"Na": 0.9, "Cu": 1.64, "Co": 1.66, "F": -0.73}, "mean_basin_volumes_Å3": {"Na": 7.4, "Cu": 7.7, "Co": 8.9, "F": 13.4}}, "ground_state": {"method": "r²SCAN+U", "program": "our DFT code", "energy_above_hull_meV_per_atom": 30, "magnetic_order": "ferrimagnetic"}, "notes_on_the_results": {"notes": ["The remaining notes are on the crystal's structure and ground state.", "The ground state's Fermi level lies about 0.3 eV below a gap of about 0.4 eV, with 1 hole between them for every 12 atoms.", "The crystal comes out as a metal with its U, which suits insulators: a U favours moments, and an order of charges or orbitals that would open a gap can be missed."]}, "run_times": {"this_property": ["Our DFT code, r²SCAN+U single point with Bader charges (12 atoms, 640 k-points, spin-polarised): 70 s on 16 vCPUs (Intel Xeon)."]}}